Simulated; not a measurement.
{"formula": "Sc2Cu3Ga4", "space_group": "Cmce", "property": "plasma frequency and Fermi velocity", "method": {"name": "r²SCAN", "program": "The DFT code and BoltzTraP2 26.3.1", "known_error": "In our tests on 28 metals, its plasma frequencies missed the measured ones by 13% in the median and were mostly too high, most of all in the magnets Fe and FeSn, at 1.7 and 2.6 times the measured."}, "notes": ["BoltzTraP2 interpolated the bands from 6398 irreducible k-points. The sums over the Fermi surface are at 300 K, without spin–orbit coupling. The plasma frequency is Drude's, unscreened. All electrons are taken to have one mean free path λ, which isn't calculated. Correlations that make electrons heavier are left out."], "structure": {"cell": {"a": 5.375, "b": 14.434, "c": 7.209}, "sites": [["Sc", "8f", 0, 0.1053, 0.4008], ["Cu", "4a", 0, 0, 0], ["Cu", "8e", 0.25, 0.2634, 0.25], ["Ga", "8e", 0.25, 0.4355, 0.25], ["Ga", "8f", 0, 0.1762, 0.0177]], "relaxed_in": "r²SCAN", "starting_structure": "a calculated one from the Alexandria database"}, "values": {"plasma_frequency_eV": 3.8, "rms_fermi_velocity_1e5_m_per_s": 4.03, "resistivity_times_mean_free_path_1e-16_ohm_m2": 15.0, "lowest_plasma_frequency_eV": 3.37, "highest_plasma_frequency_eV": 4.27, "resistivity_times_mean_free_path_along_best_axis_1e-16_ohm_m2": 12.2, "resistivity_times_mean_free_path_along_worst_axis_1e-16_ohm_m2": 19.3}, "ground_state": {"method": "r²SCAN", "program": "dft", "energy_above_hull_meV_per_atom": 41, "magnetic_order": "none"}, "notes_on_the_results": {"notes": ["The plasma frequency is 4.27 eV along a, 3.71 along c and 3.37 along b, with a root mean square of 3.80. On their own k-mesh, these sums have 0.53 states per eV and atom at the Fermi level.", "The resistivity times λ is 12.2 × 10⁻¹⁶ Ω m² along a, 15.0 along c and 19.3 along b, with a harmonic mean of 15.0."]}, "run_times": {"this_property": ["r²SCAN single point with band energies, 21 runs (18 atoms, 160 k-points): from 12 s (bands at 70 k-points) to 1.7 min (bands at 320 k-points) on 16 vCPUs, summing to 15 min.", "BoltzTraP2, band interpolation and Boltzmann transport, 5 runs (18 atoms, 9 bands): from 4 s (70 irreducible k-points) to 48 s (2,380 irreducible k-points) on 4 vCPUs (AMD EPYC), summing to 73 s.", "BoltzTraP2, band interpolation and Boltzmann transport (18 atoms, 9 bands, 6,398 irreducible k-points): 2.9 min on 32 vCPUs (AMD EPYC).", "Together these used 5.7 vCPU-hours."]}}